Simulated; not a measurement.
{"formula": "Ba7PdAu4", "space_group": "Cm", "property": "Mössbauer parameters", "of": {"nucleus": "197Au"}, "method": {"name": "r²SCAN", "program": "dft", "known_error": "Those of linear gold(I) were 11 to 38% too small, and those of square-planar gold(III) up to 1.9 mm/s off, most of all where the measured one is near zero."}, "notes": ["Spin–orbit coupling is left out, which can move the gradients at and beside Au. In our tests it moved some heavy elements' by next to nothing, and Bi's in Bi₂Se₃ by over half.", "Where the asymmetry is near 1, the signs and Vzz's axis say little.", "The line was fitted to shifts from −1.47 to +2.45 mm/s, so one outside that range may be further off."], "structure": {"cell": {"a": 15.409, "b": 4.59, "c": 13.966, "beta": 104.7}, "sites": [["Ba", "2a", 0, 0, 0], ["Ba", "2a", 0.0753, 0, 0.5601], ["Ba", "2a", 0.2932, 0, 0.4166], ["Ba", "2a", 0.3832, 0, 0.7293], ["Ba", "2a", 0.5404, 0, 0.2754], ["Ba", "2a", 0.6918, 0, 0.8269], ["Ba", "2a", 0.7691, 0, 0.1355], ["Pd", "2a", 0.1518, 0, 0.2046], ["Au", "2a", 0.0377, 0, 0.7796], ["Au", "2a", 0.3369, 0, 0.9653], ["Au", "2a", 0.7367, 0, 0.5892], ["Au", "2a", 0.9183, 0, 0.3505]], "relaxed_in": "r²SCAN", "starting_structure": "a calculated one from the Alexandria database"}, "values": {"sites": {"Au1": {"isomer_shift_mm_per_s": null, "quadrupole_splitting_mm_per_s": -0.57, "Vzz_1e21_V_per_m2": -4.81, "asymmetry": 0.88, "Vzz_axis": "towards a neighbouring Ba"}, "Au2": {"isomer_shift_mm_per_s": null, "quadrupole_splitting_mm_per_s": -0.95, "Vzz_1e21_V_per_m2": -8.46, "asymmetry": 0.58, "Vzz_axis": "at 84° to its shortest bond (to Ba)"}, "Au3": {"isomer_shift_mm_per_s": null, "quadrupole_splitting_mm_per_s": -1.27, "Vzz_1e21_V_per_m2": -11.3, "asymmetry": 0.58, "Vzz_axis": "at 84° to its shortest bond (to Ba)"}, "Au4": {"isomer_shift_mm_per_s": null, "quadrupole_splitting_mm_per_s": 0.55, "Vzz_1e21_V_per_m2": 4.77, "asymmetry": 0.78, "Vzz_axis": "at 46° to its shortest bond (to Ba)"}}}, "ground_state": {"method": "r²SCAN", "program": "dft", "energy_above_hull_meV_per_atom": 19, "magnetic_order": "none"}, "notes_on_the_results": {"notes": ["The parameters are for atoms at rest. Velocities are for the γ ray of 77.3 keV. The splitting has the sign of eQVzz, for the ground level's tabulated quadrupole moment Q of +547 mb (Stone, IAEA, INDC(NDS)-0833, 2021). A site's number counts its element's sites in the structure's order.", "At Au1 the isomer shift comes out as +8.96 mm/s.", "At Au2 the isomer shift comes out as +7.39 mm/s.", "At Au3 the isomer shift comes out as +7.34 mm/s.", "At Au4 the isomer shift comes out as +8.81 mm/s.", "By Löwdin's projections in the DFT code, Au1's d orbitals hold 9.69 electrons, and dxy + dx²−y² − (dxz + dyz)/2 − dz² is +0.01, with z along the axis of Vzz; Au2's d orbitals hold 9.73 electrons, and dxy + dx²−y² − (dxz + dyz)/2 − dz² is −0.01, with z along the axis of Vzz; Au3's d orbitals hold 9.73 electrons, and dxy + dx²−y² − (dxz + dyz)/2 − dz² is −0.01, with z along the axis of Vzz. These counts move charge from anions to cations, so they compare only between sites with like neighbours, and to about 0.03 electron. A positive imbalance makes Vzz more positive, but uneven p orbitals, which aren't counted, often outweigh it.", "The isomer shift is against a source in Pt, from the density at the nucleus by a straight line that is fitted to the measured shifts of 12 sites. It misses those by nearly a fifth of their range, so the shift isn't given as a value."]}, "run_times": {"this_property": ["r²SCAN single point with electric field gradients (12 atoms, 480 k-points): 45 s on 16 vCPUs (Intel Xeon).", "r²SCAN single point with electric field gradients on a coarser k-mesh as a check (12 atoms, 225 k-points): 3.3 min on 4 vCPUs (Intel Xeon).", "r²SCAN single point (12 atoms, 225 k-points): 40 s on 16 vCPUs (AMD EPYC).", "Together these used 36 vCPU-minutes."]}}